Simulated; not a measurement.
{"formula": "LaRhAuSn2", "space_group": "P4/nmm", "property": "Mössbauer parameters", "of": {"nucleus": "197Au"}, "method": {"name": "r²SCAN", "program": "dft", "known_error": "Those of linear gold(I) were 11 to 38% too small, and those of square-planar gold(III) up to 1.9 mm/s off, most of all where the measured one is near zero."}, "notes": ["Spin–orbit coupling is left out, which can move the gradients at and beside Au and Sn. In our tests it moved some heavy elements' by next to nothing, and Bi's in Bi₂Se₃ by over half.", "The line was fitted to shifts from −1.47 to +2.45 mm/s, so one outside that range may be further off."], "structure": {"origin_choice": 2, "cell": {"a": 4.643, "c": 10.687}, "sites": [["La", "2c", 0.25, 0.25, 0.2497], ["Rh", "2c", 0.25, 0.25, 0.6176], ["Au", "2a", 0.75, 0.25, 0], ["Sn", "2b", 0.75, 0.25, 0.5], ["Sn", "2c", 0.25, 0.25, 0.8561]], "relaxed_in": "r²SCAN", "starting_structure": "a calculated one from the Open Quantum Materials Database"}, "values": {"sites": {"Au": {"isomer_shift_mm_per_s": null, "quadrupole_splitting_mm_per_s": -1.12, "Vzz_1e21_V_per_m2": -10.6, "asymmetry": 0, "Vzz_axis": "along c"}}}, "ground_state": {"method": "r²SCAN", "program": "dft", "energy_above_hull_meV_per_atom": 0, "magnetic_order": "none"}, "notes_on_the_results": {"notes": ["The parameters are for atoms at rest. Velocities are for the γ ray of 77.3 keV. The splitting has the sign of eQVzz, for the ground level's tabulated quadrupole moment Q of +547 mb (Stone, IAEA, INDC(NDS)-0833, 2021).", "At Au the isomer shift comes out as +2.55 mm/s.", "By Löwdin's projections in the DFT code, Au's d orbitals hold 9.65 electrons, and dxy + dx²−y² − (dxz + dyz)/2 − dz² is +0.03, with z along the axis of Vzz. These counts move charge from anions to cations, so they compare only between sites with like neighbours, and to about 0.03 electron. A positive imbalance makes Vzz more positive, but uneven p orbitals, which aren't counted, often outweigh it.", "The isomer shift is against a source in Pt, from the density at the nucleus by a straight line that is fitted to the measured shifts of 12 sites. It misses those by nearly a fifth of their range, so the shift isn't given as a value."]}, "run_times": {"this_property": ["r²SCAN single point with electric field gradients (10 atoms, 1,690 k-points): 2.4 min on 4 vCPUs (Intel Xeon).", "r²SCAN single point with electric field gradients on a coarser k-mesh as a check (10 atoms, 784 k-points): 60 s on 4 vCPUs (Intel Xeon).", "r²SCAN single point (10 atoms, 384 k-points): 24 s on 4 vCPUs (AMD EPYC).", "Together these used 15 vCPU-minutes."]}}